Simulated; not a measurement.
{"formula": "BaBiF5", "space_group": "C2/c", "property": "band gap under pressure", "method": {"name": "r²SCAN, from cells of slightly less and more volume with the shape and atoms relaxed, at 0 K", "program": "dft", "known_error": "In our tests of r²SCAN on nine mostly stiff crystals without moments, the gap's dE/d ln V was on average 1.0 eV from the measured one and its dE/dP 7 meV per GPa, though a soft crystal's error per GPa can be many times that."}, "notes": ["The slopes leave out spin–orbit coupling, which can change them.", "The remaining notes are on the crystal's structure and ground state.", "Without spin–orbit coupling, the gap in r²SCAN of a compound of Pb, Bi or Po can be far wider than the real one, as it is in PbTe and Bi₂Te₃.", "With spin–orbit coupling a gap in r²SCAN is usually too narrow, so it needn't be nearer the real one than the gap without."], "structure": {"cell": {"a": 4.505, "b": 16.508, "c": 5.976, "beta": 92.45}, "sites": [["Ba", "4e", 0, 0.1748, 0.25], ["Bi", "4e", 0, 0.4244, 0.25], ["F", "4e", 0, 0.8761, 0.25], ["F", "8f", 0.0095, 0.3124, 0.003], ["F", "8f", 0.2328, 0.4633, 0.5986]], "relaxed_in": "r²SCAN", "starting_structure": "a calculated one, made by putting other elements into a structure from the Materials Project or the Crystallography Open Database and relaxing it with the learned potential PET-OMat"}, "values": {"gap_slope_with_pressure_meV_per_GPa": 18.0, "gap_slope_with_log_volume_eV": -1.26, "least_direct_gap_slope_with_log_volume_eV": -1.25, "hydrostatic_bulk_modulus_GPa": 69.7}, "ground_state": {"method": "r²SCAN", "program": "dft", "energy_above_hull_meV_per_atom": 11, "band_gap_eV": 5.05, "band_gap_with_spin_orbit_eV": 4.2, "magnetic_order": "none"}, "notes_on_the_results": {"notes": ["With 2% less and more volume (steps of 0.02 in ln V), and the shape and atoms relaxed, the pressure changes by +1.46 and −1.33 GPa, which is a bulk modulus of 69.7 GPa. Each 1% of volume changes a by 0.26%, b by 0.32% and c by 0.43%, and the angles too.", "The r²SCAN gap changes by +25 meV when squeezed and by −25 meV when stretched, so dE/d ln V is −1.26 eV and dE/dP is 18.0 meV per GPa.", "The gap stays direct, so the least direct gap has nearly the same slope."]}, "run_times": {"this_property": ["r²SCAN relaxation in a fixed cell, 7 runs (14 atoms, 200 k-points): from 10 s (1 step) to 24 s (6 steps) on 16 vCPUs (AMD EPYC), summing to 2.0 min.", "r²SCAN single point with band energies, 2 runs (14 atoms, 40 k-points, bands at 67 k-points): 8 to 10 s each on 16 vCPUs (AMD EPYC).", "r²SCAN single point with band energies (14 atoms, 40 k-points, bands at 50 k-points): 24 s on 4 vCPUs (AMD EPYC).", "Together these used 39 vCPU-minutes."]}}